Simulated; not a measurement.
{"formula": "LaSc(PO4)2", "space_group": "P-3m1", "property": "spin–orbit splittings at the band edges", "method": {"name": "r²SCAN with spin–orbit coupling", "program": "dft", "known_error": "In our tests on 11 semiconductors with no atom heavier than tellurium, r²SCAN's split-off energies were typically 5% under the measured ones (in Carrier and Wei, arXiv:cond-mat/0403409), while its gaps are usually too narrow, and its spin splittings have had only one test against measurement (Sakano et al., arXiv:1205.3005)."}, "notes": ["The bands, and so the gap, were made self-consistent with spin–orbit coupling, with no atom moved.", "The crystal has an inversion, which with time reversal keeps every level twofold, so no band's spins are split.", "The remaining notes are on the crystal's structure and ground state.", "The gap in r²SCAN is typically 20 to 30% too narrow, by our tests."], "values": {"r²SCAN_gap_without_the_coupling_eV": 4.45, "r²SCAN_gap_with_the_coupling_eV": 4.46, "valence_top_at": "Γ", "conduction_bottom_at": "A", "valence_spin_splitting_meV": 0, "valence_spin_splitting_coefficient_α_eV_Å": 0, "conduction_spin_splitting_meV": 0, "conduction_spin_splitting_coefficient_α_eV_Å": 0}, "structure": {"cell": {"a": 5.171, "c": 6.928}, "sites": [["La", "1a", 0, 0, 0], ["Sc", "1b", 0, 0, 0.5], ["P", "2d", "1/3", "2/3", 0.2259], ["O", "2d", "1/3", "2/3", 0.0059], ["O", "6i", 0.1715, 0.8285, 0.2994]], "relaxed_in": "r²SCAN", "starting_structure": "a calculated one from the Alexandria database"}, "ground_state": {"method": "r²SCAN", "program": "dft", "energy_above_hull_meV_per_atom": 62, "magnetic_order": "none"}, "notes_on_the_results": {"notes": ["Without the coupling, neither edge is a threefold level that lies clear of the other bands, so no split-off energy is given."]}, "run_times": {"this_property": ["r²SCAN+SOC single point with band energies (12 atoms, 72 k-points, with a search for the band edges over many further k-points): 11 s on 16 vCPUs (AMD EPYC)."]}}